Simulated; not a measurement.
{"formula": "Zr3NiPd3As4", "space_group": "Pm", "property": "orbital make-up of the electronic states", "method": {"name": "r²SCAN, with Löwdin's projections of the states", "program": "our DFT code", "known_error": "In our tests on 61 crystals, our DFT code and VASP agreed within 0.05 eV on a centre and 1 point on a share nine times in ten, but another choice of orbitals often changes a share by 10 to 60% of itself, and typically moves a centre by 0.1 eV, or by 0.3 for an early metal's d and 0.7 for a metal's p."}, "notes": ["Our DFT code projects the states on free atoms' orbitals, made orthogonal by Löwdin's method, and our own script averages over energy, so counts and shares are approximate.", "A shell's centre is the mean energy of the middle 80% of its filled states, over all its element's atoms, and its marks are the means around their 10% and 90% points. Its count includes its share of the bonds, so a formally empty shell has one too.", "Energies are from the Fermi level, and states are counted down to −12 eV, or −17 for Zr 4d, As 4s and As 4p. A shell may have gaps between its marks, so its centre is a mean and needn't be a level. Weight in a distant band can pull a mark far out, and the centre too.", "Densities of states are of both spins, and are converged to about 5%, except beside narrow peaks and in dips. Those at the Fermi level are averaged over about 0.1 eV, so beside a steep edge they take in its tail.", "The rest of the states lies in shells that aren't named, such as most elements' outer s, or in no orbital, as between the atoms. Most metals' empty p shells aren't projected on, so their neighbours' counts and shares take in part of that weight."], "values": {"filled_shells": {"Zr 4d": {"electrons_per_atom": 3.1, "centre_eV": -2.93, "lower_mark_eV": -7.5, "upper_mark_eV": -0.7}, "Ni 3d": {"electrons_per_atom": 8.9, "centre_eV": -2.0, "lower_mark_eV": -3.7, "upper_mark_eV": -0.9}, "Pd 4d": {"electrons_per_atom": 9.2, "centre_eV": -3.82, "lower_mark_eV": -5.6, "upper_mark_eV": -1.8}, "As 4s": {"electrons_per_atom": 1.6, "centre_eV": -12.02, "lower_mark_eV": -12.8, "upper_mark_eV": -7.6}, "As 4p": {"electrons_per_atom": 3.7, "centre_eV": -4.11, "lower_mark_eV": -6.3, "upper_mark_eV": -1.2}}, "states_at_the_fermi_level_per_eV_per_atom": 0.12, "mean_states_per_eV_per_atom_in_ranges_from_the_fermi_level": {"−1.5 to 0 eV": 0.56, "−0.3 to 0 eV": 0.15, "0 to 0.3 eV": 0.26, "0 to 1.5 eV": 0.5}, "shares_at_the_fermi_level_percent": {"Zr 4d": 49, "As 4p": 19, "Pd 4d": 15, "Ni 3d": 11, "As 4s": 1, "the rest": 5}, "states_at_the_fermi_level_per_eV_per_atom_of_its_element": {"Zr 4d": 0.22, "Ni 3d": 0.15, "Pd 4d": 0.068, "As 4s": 0.004, "As 4p": 0.062}}, "structure": {"cell": {"a": 6.575, "b": 3.902, "c": 7.57, "beta": 90.18}, "sites": [["Zr", "1a", 0, 0, 0], ["Zr", "1a", 0.4978, 0, 0.1448], ["Zr", "1b", 0.5661, 0.5, 0.5165], ["Ni", "1a", 0.8851, 0, 0.3759], ["Pd", "1a", 0.4082, 0, 0.766], ["Pd", "1b", 0.1734, 0.5, 0.2727], ["Pd", "1b", 0.6846, 0.5, 0.8876], ["As", "1a", 0.2696, 0, 0.4574], ["As", "1a", 0.817, 0, 0.6831], ["As", "1b", 0.2775, 0.5, 0.9474], ["As", "1b", 0.7897, 0.5, 0.2126]], "relaxed_in": "r²SCAN", "starting_structure": "a calculated one from the Open Quantum Materials Database"}, "ground_state": {"method": "r²SCAN", "program": "our DFT code", "energy_above_hull_meV_per_atom": 24, "magnetic_order": "none"}, "notes_on_the_results": {"notes": ["Within 1.5 eV of the Fermi level the density of states, per eV and atom and averaged over about 0.1 eV, is highest (0.93) at the lower end of that range. Within 1.5 eV of the Fermi level it is lowest (0.11) at −0.05 eV."]}, "run_times": {"this_property": ["Our DFT code, r²SCAN single point with density of states (11 atoms, 270 k-points, 1,530-point k-mesh for the density of states): 97 s on 16 vCPUs (Intel Xeon)."]}}